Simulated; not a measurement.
{"formula": "FeCo14Ge", "space_group": "P4/mmm", "property": "electric field gradients and quadrupole couplings", "method": {"name": "r²SCAN", "program": "dft", "known_error": "In our tests on 74 crystals, none a known magnet or with a U, 83 quadrupole couplings lay typically 10% from the measured ones, but small ones can be far off, and in four salts with nearly degenerate d orbitals Fe's Mössbauer splittings were mostly 1.6 to 3 times too large."}, "notes": ["The gradients are for atoms at rest. Vzz is the tensor's principal value of largest size. A coupling is the size of eQVzz/h, for the isotope's tabulated quadrupole moment Q (Stone, IAEA, INDC(NDS)-0833, 2021). A site's number counts its element's sites in the structure's order.", "The gradients are those of the magnetic state, whose order, uneven filling of the orbitals or slight distortion can give a site a gradient or an asymmetry that the structure's symmetry forbids. Where it makes a site's atoms differ, the largest is given. An NQR line leaves out the hyperfine field of that order, which would split it.", "The remaining notes are on the crystal's structure and ground state.", "r²SCAN puts the magnetic metals Cr, Fe and Co too low in energy beside many of their compounds, so one that has been made can seem unstable, most of all where that element is among its competing phases.", "r²SCAN can give a metal moments that are too large, or that the real one lacks, and can choose the wrong order."], "caution": "Some of these results are doubtful; see the notes after them.", "values": {"sites": {"Fe": {"Vzz_1e21_V_per_m2": 0.18, "asymmetry": 0.0}, "Co1": {"Vzz_1e21_V_per_m2": 1.14, "asymmetry": 0.0, "Vzz_axis": "along c", "isotope": "59Co", "quadrupole_coupling_size_MHz": 11.6, "highest_NQR_line_MHz": 2.49}, "Co2": {"Vzz_1e21_V_per_m2": 0.74, "asymmetry": 0.0, "Vzz_axis": "along c", "isotope": "59Co", "quadrupole_coupling_size_MHz": 7.5, "highest_NQR_line_MHz": 1.61}, "Co3": {"Vzz_1e21_V_per_m2": 0.39, "asymmetry": 0.44, "Vzz_axis": "at right angles to c (towards a neighbouring Co)", "isotope": "59Co", "quadrupole_coupling_size_MHz": 3.92, "highest_NQR_line_MHz": 0.824}, "Co4": {"Vzz_1e21_V_per_m2": -0.85, "asymmetry": 0.27, "Vzz_axis": "at right angles to c (towards a neighbouring Fe)", "isotope": "59Co", "quadrupole_coupling_size_MHz": 8.58, "highest_NQR_line_MHz": 1.83}, "Co5": {"Vzz_1e21_V_per_m2": -2.15, "asymmetry": 0.03, "Vzz_axis": "along its bonds to Co and Fe", "isotope": "59Co", "quadrupole_coupling_size_MHz": 21.9, "highest_NQR_line_MHz": 4.68}, "Ge": {"Vzz_1e21_V_per_m2": 0.89, "asymmetry": 0.0, "isotope": "73Ge", "quadrupole_coupling_size_MHz": 4.2, "highest_NQR_line_MHz": 0.701}}}, "structure": {"cell": {"a": 4.979, "c": 7.136}, "sites": [["Fe", "1a", 0, 0, 0], ["Co", "1b", 0, 0, 0.5], ["Co", "1d", 0.5, 0.5, 0.5], ["Co", "2e", 0, 0.5, 0.5], ["Co", "2f", 0, 0.5, 0], ["Co", "8r", 0.2486, 0.2486, 0.257], ["Ge", "1c", 0.5, 0.5, 0]], "relaxed_in": "r²SCAN", "starting_structure": "a calculated one from the Alexandria database"}, "ground_state": {"method": "r²SCAN", "program": "dft", "energy_above_hull_meV_per_atom": 67, "magnetic_order": "ferromagnetic"}, "notes_on_the_results": {"notes": ["At Co1, a coarser mesh of k-points changes the gradient by 8%.", "At Co2, a coarser mesh of k-points changes the gradient by 5%.", "At Co3, a coarser mesh of k-points changes the gradient by 11%.", "By Löwdin's projections, Co1's d orbitals hold 7.75 electrons, and dxy + dx²−y² − (dxz + dyz)/2 − dz² is +0.05, with z along the axis of Vzz; Co4's d orbitals hold 7.82 electrons, and dxy + dx²−y² − (dxz + dyz)/2 − dz² is −0.02, with z along the axis of Vzz; Co5's d orbitals hold 7.77 electrons, and dxy + dx²−y² − (dxz + dyz)/2 − dz² is −0.07, with z along the axis of Vzz. These counts move charge from anions to cations, so they compare only between sites with like neighbours, and to about 0.03 electron. A positive imbalance makes Vzz more positive, but uneven p orbitals, which aren't counted, often outweigh it.", "At Fe and Ge, a coarser mesh of k-points may change the gradient by up to a quarter, or by 0.04 × 10²¹ V/m² where it is small."]}, "run_times": {"this_property": ["r²SCAN single point with electric field gradients, 2 runs (16 atoms, spin-polarised): 64 s (490 k-points) and 1.8 min (1,134 k-points) on 16 vCPUs (AMD EPYC).", "r²SCAN single point (16 atoms, 1,210 k-points, spin-polarised): 2.4 min on 16 vCPUs (AMD EPYC).", "Together these used 83 vCPU-minutes."]}}